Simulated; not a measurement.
{"title": "Selective deposition: TiCl₄ [titanium tetrachloride] on a layer of the inhibitor AcOH [acetic acid] on bare TiN(100)", "layer": {"each_molecule_binds_by": "AcOH → C₂H₃O₂* + ½ H₂", "molecules_in_the_full_cell": 10, "molecules_per_nm2": 5.6, "note": "The layer is taken as given here, whether or not it would form and last at a process's temperature."}, "notation": "A star marks what is bound to the surface, and an inhibitor's group is written as its formula in square brackets.", "series": [{"series": "Selective deposition: TiCl₄ [titanium tetrachloride] on a layer of AcOH [acetic acid] on each surface", "what_changes": "the surface"}, {"series": "Selective deposition: each precursor on a layer of AcOH [acetic acid] on bare TiN(100)", "what_changes": "the precursor"}, {"series": "Selective deposition: TiCl₄ [titanium tetrachloride] on a layer of each inhibitor on bare TiN(100)", "what_changes": "the inhibitor"}], "method": {"slab": "The slab was cut from the bulk crystal, with 4 atomic layers. The lowest 2 are held at the bulk's places. Its pattern was then repeated in a wider cell. Learned potentials proposed the layer's packing. For this record DFT relaxed all but the 80 held atoms of the slab's 230 (Ti₈₀C₂₀H₃₀N₈₀O₂₀), in a periodic cell of 13.36 by 13.36 Å at 90° (1.78 nm²) that is 30 Å high. Those atoms and that height are the full layer's.", "dft": "Plane-wave PAW DFT, with a cutoff of 540 eV (around which the plane waves fade out), a 2×2 mesh of k-points shifted from Γ by 0.5 and 0.5 of a step, Gaussian smearing of 0.2 eV and a dipole correction. Each gas is one molecule in a box, at the same cutoff. Structures were converged on r²SCAN+rVV10's own forces, to 0.05 eV/Å, or at worst 0.1, unless a doubt says otherwise, by our optimiser, in which a learned potential only chooses the next point. Each energy is then a single point with a search for lower electronic states, magnetic ones included. The values in optB88-vdW and rev-vdW-DF2 are such single points on r²SCAN+rVV10's structures, and not those methods' own minima or saddles.", "search": "The structures were proposed by the potential PET-MAD (PET-MAD-S 1.6, learned from r²SCAN without spin), with D3(BJ) added. For binding, the whole precursor was dropped on the layer from up to 24 starts, and the lowest were briefly annealed with the layer. A reaction's own start counts as bound too, unless the potential's way in to it has a hump that would hinder it. A lower start behind such a hump is noted, or listed as a reaction if it binds by over 1.8 eV. Each search's energies count from the lowest, in DFT, of a few forms of the layer alone, among them any lower one that it had itself made. These reactions were searched, unless a note says otherwise: the sort that is fastest on the clean face and up to two others, at the roomiest places that the layer leaves, and the likeliest of a few sorts of attack on the inhibitor. For each, the precursor was lowered into the layer from up to 24 starts, held with its bonds half made, and annealed. The lowest structures were climbed to saddles, or scanned along those bonds. Where the top was low, the precursor was also drawn back out by stages, to look for a higher point on its way in. DFT then converged the best path's top and its products, but didn't follow the path between them. A saddle has a negative curvature in DFT along the reacting bonds, and may have soft unstable motions besides. Where none was reached, the top is a structure that springs held, without the springs' energy, which can lie above or below the true saddle. Where the way in has a top too, the values are for the one whose free energy at 500 K is estimated to be higher, and each rate takes whichever is higher by its own method and temperature. A second learned potential also annealed some of the best structures, and its structure is used where DFT found that clearly lower. A lower pose or path, or another reaction altogether, may exist.", "warnings": "The optimiser's points go through the program's interface for dynamics, which can warn of a trajectory's energy whenever the search jumps to an unrelated structure. A real change of electronic state at a given structure shows against its single point, and is then listed as a doubt.", "states": "All of these are r²SCAN+rVV10's, unless a key names another method. An atom's number is its place in the cell, and a bonded neighbour is any atom within about 1.3 times the sum of the covalent radii, which at a saddle can be a mere contact. Energies count from the surface before the step, with any arriving gas far away. Atoms' moments are Hirshfeld's. The dipole is the whole cell's, and is positive where its positive end is on top. The room above a site is the mean distance to the inhibitors' nearest heavy atom from points 1.5, 3 and 4.5 Å above it, each counted up to 6 Å. Positions are those of the precursor and the atoms that hold it, with the vacuum along +z.", "rates": "Rates are by transition-state theory, from each named method's energies on r²SCAN+rVV10's structures, with a value for each temperature. The spread is the range of the methods' logarithms. rev-vdW-DF2 and optB88-vdW are close kin, so their agreement shows little. Gases are ideal, with their translation, rigid rotation, symmetry number and spin. Vibrations from the clean face are r²SCAN+rVV10's harmonic ones for the same sort of state without the inhibitor, so they leave out any entropy that crowding takes. Estimated vibrations come from a rule of ours, which turns a gas's rigid motions into soft vibrations and is fitted to calculated ones, so their prefactors are only typical ones. On 919 calculated states, most of them outside that fit, it misses the free energy's thermal part by 12% on average (about 13-fold in a rate at 280 °C), and by far more with bulky ligands, so it's shifted to match a like calculated state where there is one. Every site is taken to cover 0.2 nm², to match the calculated one, to ignore its neighbours and to trap each molecule that strikes it while it's empty. Desorption follows from that by detailed balance. “At once” marks a constant over kT/h, about 10¹³ s⁻¹, where this theory fails and no spread is given. A reaction's rate is how fast an unreacted site is converted for good, if that were its only reaction. A product can fall back until its by-product leaves, or until a further step uses it up, which is assumed to take a second. Only the time that a site spends unreacted is counted, so a rate can exceed that step's. The rate includes the wait for a molecule, so it can't exceed the collisions, and methods that all reach that limit may still differ on the barrier. Tunnelling, other conformers and a weakly bound molecule's free gliding are left out, so the spread isn't the whole error. These are single steps on an ideal face, and not rates of growth."}, "known_errors": ["This method's transition states missed our check against measurements: r²SCAN+rVV10 put 18 of 19, mostly of small molecules on silicon and metals, lower against the gas than experiments do, and was off by 0.38 eV on average (76% of their mean size, or 3.7 decades in a rate at 250 °C), and rev-vdW-DF2 by 0.30 eV (59%). A second check judged r²SCAN+rVV10's mean errors by pass marks that we fixed beforehand. Its measurements are mostly of small molecules, and its desorptions mostly of weakly bound ones, near 200 K. The 55 free-energy barriers to desorption from metals were 22% off, mostly too high, which passes, but is no better than guessing one value for all (rev-vdW-DF2 was 30% off, mostly too low, and misses). Without Au and Ag r²SCAN+rVV10's error is 32%, which would miss. The 31 on bare oxides and graphite were 18% off, which passes (rev-vdW-DF2 was 29% off, and misses). The 20 prefactors of desorption were 1.5 decades off, mostly too high, which only just passes, but is no better than guessing one value for all. The 16 free-energy barriers to a first reaction on metals were 26% off, mostly too low, which misses (rev-vdW-DF2 was 26% off, mostly too low, and misses). The 14 free-energy barriers to a layer's decomposition on metals were 51% off, mostly too high, which misses, and is no better than guessing one value for all (rev-vdW-DF2 was 50% off, and misses). The worst was four times too high, in a perfect layer that left its fragments no free site, and 3 more layers gave no value. The 10 chances that a precursor reacts at a collision were 4.2 decades off, too high in 8, which misses, and is no better than guessing one value for all (rev-vdW-DF2 was 4.0 decades off, too high in 8, and misses). About half of those references are our estimates from the dose that saturates a face, whereas the calculation is for its best site. The 12 chances that H₂ or CH₄ reacts at a collision with a metal were 1.6 decades off, too high in 12, which passes (rev-vdW-DF2 was 1.0 decades off, too high in 10, and passes). The 43 full layers' densities were 27% off, which misses. On metals the outcome was right for 42 of 43 molecules that react on heating, and 18 of 27 that leave whole, which misses. Another 5 of its slowest cases hadn't ended. No rate was checked for a precursor of Mo, Ru or Hf, on a native oxide, or for any precursor on a layer.", "The layer is one packing in a small periodic cell, on an ideal slab, and a missing molecule repeats in every cell. A real layer has a range of gaps, and boundaries and dirt, and can spread aside to make room. A co-reactant can also change it, as by hydrolysing a silane's remaining ligands. So these numbers don't say whether a real film grows. No barrier in a layer has been checked against a measurement.", "Forty cases on layers were searched again, from another seed and with twice the effort. In r²SCAN+rVV10, 76 bound states moved by 0.06 eV on average (5% of the binding), and three were lower by 0.2 to 0.9 eV. 126 reactions' tops moved by 0.15 eV (13% of their mean distance from the gas's level): 12 were lower by 0.2 to 1.3 eV, and 14 higher by 0.2 to 1.0. So the fastest rate at 250 °C moved over a hundredfold on 17 of 75 faces. Both searches share their potentials and their rules for sites, and can miss the same path.", "Outside the rates, energies are electronic ones, extrapolated to no smearing, with no zero-point, thermal or entropy terms and no spin–orbit coupling. They hold for this slab and coverage, and the slab's size wasn't varied for this case.", "These are calculated steps on ideal slabs, and no forecast of whether or where a film grows, even where the methods agree. A rule that we built on such steps called 22 of 50 published cases of selective deposition rightly (44%), where always saying “no selectivity” gets 25."], "on_the_full_layer": {"the_layer_alone": {"room_above_the_roomiest_site_Å": 2.8, "work_function_eV": 2.81, "dipole_e_Å": -0.32}, "binding": {"doubts": ["Some of these results are doubtful; see the notes after them."], "value": {"quantity": "adsorption energy of the whole precursor, which is negative where it binds", "eV": {"r²SCAN+rVV10": -0.78, "optB88-vdW": -0.75, "rev-vdW-DF2": -0.58}, "agreement": "The slab's 3 methods with dispersion agree on the sign, and span 0.20 eV, or 26% of r²SCAN+rVV10's value."}, "held_by": "the charge that it has traded with the surface, with no bond or hydrogen bond, going by distances", "shortest_distances_Å": {"its Cl to an inhibitor's H": 2.7}, "height_of_its_Ti_above_the_undisturbed_layer's_highest_heavy_atom_Å": 3.3, "bader_charge_of_the_bound_molecule_e": -0.49, "notes_on_the_results": {"doubts": ["The bound precursor is partly or wholly an ion, with no bond to the face or the layer. Such ions repel, so this binding holds only for about one to a cell, and doesn't show that they would fill the sites. No hybrid checked that transfer of charge, which semilocal functionals tend to overstate."]}}, "reactions": [{"sort": "scission of its Ti–Cl bond", "equation": "TiCl₄ → TiCl₃* + Cl*", "outcome": "Its products didn't keep their bonds as DFT relaxed them."}, {"sort": "an attack at the O that anchors the inhibitor, with a ligand going to the face's Ti", "equation": "[C₂H₃O₂]* + TiCl₄ → Cl* + [C₂H₃O₂]TiCl₃*", "outcome": "DFT converged a saddle. On the way in between the inhibitors, the potential found no hump that lay above both its own top of the reaction and a level 1.1 eV under the gas.", "doubts": ["Some of these results are doubtful; see the notes after them."], "values": [{"quantity": "energy of the saddle, from the layer and the gas apart", "eV": {"r²SCAN+rVV10": -0.27, "optB88-vdW": -0.22, "rev-vdW-DF2": 0.05}, "agreement": "The slab's 3 methods with dispersion disagree on the sign, and span 0.32 eV, or 119% of r²SCAN+rVV10's value."}, {"quantity": "barrier, from the bound precursor to the saddle", "eV": {"r²SCAN+rVV10": 0.51, "optB88-vdW": 0.54, "rev-vdW-DF2": 0.63}, "agreement": "The slab's 3 methods with dispersion span 0.12 eV, or 24% of r²SCAN+rVV10's value."}, {"quantity": "reaction energy with all the products on the surface, from the layer and the gas apart", "eV": {"r²SCAN+rVV10": -0.4, "optB88-vdW": -0.34, "rev-vdW-DF2": -0.08}, "agreement": "The slab's 3 methods with dispersion agree on the sign, and span 0.32 eV, or 80% of r²SCAN+rVV10's value."}], "states": [{"state": "the reaction's top", "energy_eV": -0.27, "lengths_Å": {"Ti231–O192": 1.9, "Cl232–Ti126": 2.45, "Ti231–Cl232": 2.82, "O192–Ti126": 4.72}, "height_of_its_Ti_above_the_undisturbed_layer's_highest_heavy_atom_Å": 1.0, "bonded_neighbours_Å": {"Ti126": "N148 2.10, N144 2.11, N143 2.12, N149 2.13, N106 2.15, Cl232 2.45", "O192": "C190 1.29, Ti231 1.90", "Ti231": "O192 1.90, Cl235 2.23, Cl234 2.25, Cl233 2.26, Cl232 2.82", "Cl232": "Ti126 2.45, Ti231 2.82"}, "bader_charges_e": {"Ti126": 1.96, "O192": -1.24, "Ti231": 2.02, "Cl232": -0.68}, "moments_muB": {"cell": 0.52, "Ti126": 0.02, "O192": 0.0, "Ti231": 0.45, "Cl232": 0.0}, "work_function_eV": 4.2, "dipole_e_Å": -1.7}, {"state": "the products on the surface", "energy_eV": -0.4, "lengths_Å": {"Ti231–O192": 1.88, "Cl232–Ti126": 2.28, "Ti231–Cl232": 3.85, "O192–Ti126": 4.77}, "height_of_its_Ti_above_the_undisturbed_layer's_highest_heavy_atom_Å": 1.7, "bonded_neighbours_Å": {"Ti126": "N144 2.11, N148 2.11, N149 2.13, N143 2.13, N106 2.22, Cl232 2.28", "O192": "C190 1.29, Ti231 1.88", "Ti231": "O192 1.88, Cl234 2.24, Cl235 2.24, Cl233 2.24", "Cl232": "Ti126 2.28"}, "bader_charges_e": {"Ti126": 1.99, "O192": -1.24, "Ti231": 1.97, "Cl232": -0.6}, "moments_muB": {"cell": 0.74, "Ti126": 0.0, "O192": 0.0, "Ti231": 0.62, "Cl232": 0.0}, "work_function_eV": 4.19, "dipole_e_Å": -1.69}], "positions_Å": {"the reaction's top": "N106 6.68 0.00 10.28; Ti126 6.68 0.00 12.43; N143 4.68 0.69 12.34; N144 7.37 1.98 12.28; N148 6.01 -1.99 12.30; N149 8.69 -0.68 12.34; C190 3.93 -1.64 15.60; O192 4.34 -0.77 16.45; Ti231 5.83 -0.28 17.52; Cl232 6.77 0.00 14.88; Cl233 8.06 -0.07 17.86; Cl234 5.50 -1.95 18.99; Cl235 4.96 1.47 18.58"}, "notes_on_the_results": {"doubts": ["Its saddle wasn't followed down to the reactants and the products."]}}], "rates": {"celsius": [150, 250, 350], "gas_pressure_Pa": 10, "log10_collisions_with_a_site_per_second": [4.3, 4.2, 4.2], "the_whole_molecule": {"vibrations": "estimated", "entropy_of_adsorption_J_per_mol_K_at_250_C_and_1_bar": -157, "desorption": {"log10_prefactor_per_second_at_250_C": 16.2, "arrhenius_activation_energy_eV_at_250_C": {"r²SCAN+rVV10": 0.66, "rev-vdW-DF2": 0.47, "optB88-vdW": 0.64}, "log10_rate_constant_per_second": {"r²SCAN+rVV10": [8.2, 9.8, 10.8], "rev-vdW-DF2": [10.6, 11.7, 12.4], "optB88-vdW": [8.5, 10.0, 11.0], "spread": [2.4, 1.9, 1.6]}}, "log10_share_of_sites_taken_if_it_did_not_react": {"r²SCAN+rVV10": [-4.0, -5.6, -6.6], "rev-vdW-DF2": [-6.3, -7.5, -8.2], "optB88-vdW": [-4.3, -5.8, -6.8], "spread": [2.3, 1.9, 1.6]}}, "reactions": [{"equation": "[C₂H₃O₂]* + TiCl₄ → Cl* + [C₂H₃O₂]TiCl₃*, where the inhibitor's group is in square brackets", "note": "By r²SCAN+rVV10 at 150 °C its product mostly falls back, so its rate rests on the assumed further step, and would be higher if that is quicker.", "vibrations": "estimated", "over_its_transition_state_from_the_bound_molecule": {"log10_prefactor_per_second_at_250_C": 11.1, "arrhenius_activation_energy_eV_at_250_C": {"r²SCAN+rVV10": 0.5, "rev-vdW-DF2": 0.62, "optB88-vdW": 0.53}, "log10_rate_constant_per_second": {"r²SCAN+rVV10": [5.1, 6.2, 7.0], "rev-vdW-DF2": [3.7, 5.1, 6.0], "optB88-vdW": [4.7, 6.0, 6.8], "spread": [1.4, 1.1, 1.0]}}, "log10_reverse_rate_constant_per_second": {"r²SCAN+rVV10": [11.0, 11.4, 11.6], "rev-vdW-DF2": [11.0, 11.4, 11.7], "optB88-vdW": [11.1, 11.4, 11.7], "spread": [0.1, 0.0, 0.1]}, "log10_rate_of_first_reaching_its_product_per_site_per_second": {"r²SCAN+rVV10": [1.1, 0.7, 0.4], "rev-vdW-DF2": [-2.7, -2.4, -2.2], "optB88-vdW": [0.5, 0.2, 0.0], "spread": [3.8, 3.1, 2.6]}, "log10_rate_per_site_per_second": {"r²SCAN+rVV10": [-9.8, -10.7, -11.2], "rev-vdW-DF2": [-13.7, -13.8, -13.8], "optB88-vdW": [-10.6, -11.3, -11.7], "spread": [3.9, 3.1, 2.6]}}]}}, "on_the_layer_with_one_molecule_missing": {"the_layer_alone": {"room_above_the_roomiest_site_Å": 3.3, "work_function_eV": 2.83, "dipole_e_Å": -0.34}, "binding": {"value": {"quantity": "adsorption energy of the whole precursor, which is negative where it binds", "eV": {"r²SCAN+rVV10": -1.93, "optB88-vdW": -1.7, "rev-vdW-DF2": -1.36}, "agreement": "The slab's 3 methods with dispersion agree on the sign, and span 0.57 eV, or 30% of r²SCAN+rVV10's value."}, "held_by": "bonding of its Cl to the face's Ti", "shortest_distances_Å": {"its Cl to the face's Ti": 2.58}, "height_of_its_Ti_above_the_undisturbed_layer's_highest_heavy_atom_Å": -0.1, "bader_charge_of_the_bound_molecule_e": -0.77}, "reactions": [{"sort": "scission of its Ti–Cl bond", "equation": "TiCl₄ → TiCl₃* + Cl*", "outcome": "DFT relaxed its product. The proposed top lay beyond that, and DFT found no saddle or crest near it.", "values": [{"quantity": "reaction energy with all the products on the surface, from the layer and the gas apart", "eV": {"r²SCAN+rVV10": -1.59, "optB88-vdW": -1.28, "rev-vdW-DF2": -0.95}, "agreement": "The slab's 3 methods with dispersion agree on the sign, and span 0.64 eV, or 40% of r²SCAN+rVV10's value."}], "states": [{"state": "the products on the surface", "energy_eV": -1.59, "lengths_Å": {"Ti224–Cl225": 2.67, "Cl225–Ti121": 3.68}, "height_of_its_Ti_above_the_undisturbed_layer's_highest_heavy_atom_Å": -0.7, "bonded_neighbours_Å": {"Ti121": "O163 2.07, N156 2.10, N151 2.11, N101 2.12, N157 2.12, N150 2.12", "Ti224": "O219 2.12, Cl227 2.28, Cl226 2.32, Cl228 2.34, Cl225 2.67", "Cl225": "Ti133 2.43, Ti224 2.67"}, "bader_charges_e": {"Ti121": 1.99, "Ti224": 1.89, "Cl225": -0.68}, "moments_muB": {"cell": 1.0, "Ti121": 0.0, "Ti224": 0.9, "Cl225": 0.01}, "work_function_eV": 3.83, "dipole_e_Å": -1.34}], "positions_Å": {"the products on the surface": "N101 0.00 0.00 10.26; Ti121 0.02 -0.02 12.38; Ti127 -4.02 1.32 12.33; Ti133 -1.34 2.65 12.41; N150 -2.00 0.64 12.37; N151 0.66 1.99 12.28; N156 -0.66 -2.00 12.25; N157 2.04 -0.64 12.28; O163 0.31 -0.34 14.40; O219 -2.30 -1.54 14.61; Ti224 -2.52 0.21 15.77; Cl225 -1.29 2.39 14.83; Cl226 -4.32 1.31 14.79; Cl227 -1.30 0.79 17.60; Cl228 -4.09 -0.91 17.09"}, "notes_on_the_results": {"doubts": ["No top was located before its product, and none is given. A constrained structure beyond that product stands in for one in its rates, which would be about the same without it."]}}, {"sort": "an attack at the O that anchors the inhibitor, with a ligand going to the face's Ti", "equation": "[C₂H₃O₂]* + TiCl₄ → Cl* + [C₂H₃O₂]TiCl₃*", "outcome": "Its products didn't keep their bonds as DFT relaxed them."}], "rates": {"celsius": [150, 250, 350], "gas_pressure_Pa": 10, "log10_collisions_with_a_site_per_second": [4.3, 4.2, 4.2], "the_whole_molecule": {"vibrations": "estimated", "entropy_of_adsorption_J_per_mol_K_at_250_C_and_1_bar": -195, "desorption": {"log10_prefactor_per_second_at_250_C": 18.2, "arrhenius_activation_energy_eV_at_250_C": {"r²SCAN+rVV10": 1.87, "rev-vdW-DF2": 1.3, "optB88-vdW": 1.64}, "log10_rate_constant_per_second": {"r²SCAN+rVV10": [-4.1, 0.2, 3.0], "rev-vdW-DF2": [2.7, 5.7, 7.7], "optB88-vdW": [-1.4, 2.4, 4.9], "spread": [6.8, 5.5, 4.7]}}, "log10_share_of_sites_taken_if_it_did_not_react": {"r²SCAN+rVV10": [0.0, 0.0, 0.0], "rev-vdW-DF2": [0.0, -1.4, -3.5], "optB88-vdW": [0.0, 0.0, -0.8], "spread": [0.0, 1.4, 3.5]}}, "reactions": [{"equation": "TiCl₄ → TiCl₃* + Cl*", "note": "A constrained structure stands in for its transition state, so its rate is rough. By r²SCAN+rVV10 at 150 °C its product mostly falls back, so its rate rests on the assumed further step, and would be higher if that is quicker.", "vibrations": "from the clean face and estimated", "log10_rate_of_first_reaching_its_product_per_site_per_second": {"r²SCAN+rVV10": [4.3, 4.2, 4.2], "rev-vdW-DF2": [4.3, 4.2, 4.1], "optB88-vdW": [4.3, 4.2, 4.2], "spread": [0.0, 0.0, 0.1]}, "log10_rate_per_site_per_second": {"r²SCAN+rVV10": [-3.6, -2.8, -2.2], "rev-vdW-DF2": [-4.6, -5.0, -6.3], "optB88-vdW": [-4.6, -3.6, -3.6], "spread": [1.0, 2.2, 4.1]}}]}}, "run_times": ["annealing of the layer with the learned potential PET-MAD and D3(BJ), 2 runs (223 to 230 atoms): 407 to 576 s each on 16 vCPUs (Intel Xeon).", "search for the precursor's poses on the layer with the learned potential PET-MAD and D3(BJ), 2 runs (228 to 235 atoms): 1,059 to 1,149 s each on 16 vCPUs (AMD EPYC).", "search for the precursor's reaction in the layer with the learned potential PET-MAD and D3(BJ), 4 runs (228 to 235 atoms): 3,095 to 4,503 s each on 16 vCPUs (AMD EPYC, Intel Xeon).", "r²SCAN+rVV10 relaxation of a molecule in the DFT code, with the learned potential PET-MAD choosing the steps (5 atoms): 18 s on 8 vCPUs (AMD EPYC).", "r²SCAN+rVV10 single point of a molecule in the DFT code, with a search for lower electronic states (5 atoms): 29 s on 8 vCPUs (AMD EPYC).", "r²SCAN+rVV10 relaxation, with the learned potential PET-MAD choosing the steps, 9 runs (228 to 235 atoms): 297 to 4,629 s each on 32 vCPUs (AMD EPYC, Intel Xeon).", "anneals by molecular dynamics, and relaxations with a learned potential, and not DFT, 7 runs (228 to 235 atoms): 143 to 271 s each on one shared H100.", "r²SCAN+rVV10 single point, with a search for lower electronic states, 12 runs (228 to 235 atoms): 494 to 7,262 s each on 32 vCPUs (AMD EPYC, Intel Xeon).", "r²SCAN+rVV10 relaxation, with the learned potential PET-MAD choosing the steps, 7 runs (223 to 230 atoms): 105 to 1,094 s each on 16 vCPUs (AMD EPYC, Intel Xeon).", "r²SCAN+rVV10 search for a saddle in the DFT code, with the learned potential PET-MAD choosing the steps, 4 runs (228 to 235 atoms): 624 to 4,413 s each on 32 vCPUs (AMD EPYC, Intel Xeon).", "rev-vdW-DF2 single point, with a search for lower electronic states, 9 runs (228 to 235 atoms): 300 to 590 s each on 32 vCPUs (AMD EPYC, Intel Xeon).", "optB88-vdW single point, with a search for lower electronic states, 9 runs (228 to 235 atoms): 283 to 1,052 s each on 32 vCPUs (AMD EPYC, Intel Xeon).", "rev-vdW-DF2 single point of a molecule in the DFT code, with a search for lower electronic states (5 atoms): 19 s on 8 vCPUs (AMD EPYC).", "optB88-vdW single point of a molecule in the DFT code, with a search for lower electronic states (5 atoms): 17 s on 8 vCPUs (AMD EPYC).", "r²SCAN+rVV10 single point, with a search for lower electronic states, 6 runs (223 to 228 atoms): 1,319 to 2,048 s each on 16 vCPUs (AMD EPYC, Intel Xeon).", "r²SCAN+rVV10 search for a saddle in the DFT code, with the learned potential PET-MAD choosing the steps (228 atoms): 1,931 s on 16 vCPUs (Intel Xeon).", "r²SCAN+rVV10 held relaxation, with the learned potential PET-MAD choosing the steps, 2 runs (228 atoms): 232 to 270 s each on 16 vCPUs (AMD EPYC).", "r²SCAN+rVV10 held relaxation, with the learned potential PET-MAD choosing the steps (228 atoms): 957 s on 32 vCPUs (AMD EPYC).", "rev-vdW-DF2 single point, with a search for lower electronic states (223 atoms): 377 s on 16 vCPUs (AMD EPYC).", "optB88-vdW single point, with a search for lower electronic states (223 atoms): 452 s on 16 vCPUs (AMD EPYC)."]}